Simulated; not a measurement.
{"formula": "Li4Pt2CdZn", "space_group": "P-4m2", "property": "relaxed structure and formation energy", "method": {"name": "r²SCAN", "program": "our DFT code", "known_error": "On alloys and other crystals with few anions or none in our tests, it missed measured formation enthalpies by 0.05 eV per atom and volumes by 1.5% on average. Its competing phases and elements may have used any of our builds. Put on one zero, their energies agreed within 0.13 meV per atom in nine of ten, but about one magnetic run in fifty ended in another state."}, "notes": ["The values with spin–orbit coupling rest on a further run, with no atom moved. All the others leave it out. In our tests on six compounds, our DFT code and VASP differed by 0.01 eV per atom on average in the coupling's effect on the formation energy.", "The hull is built from a list of measured and predicted phases of these elements, in the same method. Most of those were relaxed by a learned potential and then loosely by DFT, which in a few left the potential's cell as it was.", "In our tests the cohesive energies of 22 transition metals missed by 0.4 eV per atom on average, and a compound carries its elements' errors in proportion.", "The states at the Fermi level are averaged over about 0.1 eV.", "A label such as Li1 counts that element's sites, in the structure's order.", "Our list of phases has no other structure of this formula, so none was compared."], "structure": {"cell": {"a": 4.258, "c": 6.466}, "sites": [["Li", "1a", 0, 0, 0], ["Li", "1c", 0.5, 0.5, 0.5], ["Li", "2g", 0, 0.5, 0.2713], ["Pt", "2g", 0, 0.5, 0.7277], ["Cd", "1b", 0.5, 0.5, 0], ["Zn", "1d", 0, 0, 0.5]], "relaxed_in": "r²SCAN", "before_relaxation": {"source": "a calculated one from the Open Quantum Materials Database", "space_group": "P-4m2", "cell": {"a": 4.342, "c": 6.29}, "sites": [["Li", "1a", 0, 0, 0], ["Li", "1c", 0.5, 0.5, 0.5], ["Li", "2g", 0, 0.5, 0.2692], ["Pt", "2g", 0, 0.5, 0.7266], ["Cd", "1b", 0.5, 0.5, 0], ["Zn", "1d", 0, 0, 0.5]]}}, "values": {"formation_energy_eV_per_atom": -0.528, "energy_above_hull_meV_per_atom": 0, "cohesive_energy_eV_per_atom": 3.05, "band_gap_eV": 0.0, "states_at_fermi_level_per_eV_per_atom": 0.26, "unenhanced_sommerfeld_coefficient_mJ_per_K2_per_mol_of_atoms": 0.6, "density_g_per_cm3": 8.44, "volume_Å3_per_atom": 14.65, "magnetic_order": "none", "formation_energy_with_spin_orbit_eV_per_atom": -0.504, "band_gap_with_spin_orbit_eV": 0.0, "states_at_fermi_level_with_spin_orbit_per_eV_per_atom": 0.26, "dimensions_of_bonding": 3, "is_polar": false, "nearest_neighbours_Å": {"Li–Li": 2.59, "Li–Pt": 2.59, "Pt–Zn": 2.59, "Li–Cd": 2.76}, "neighbours": {"Li1": "4 Li at 2.76 Å, 4 Pt at 2.76 Å and 4 Cd at 3.01 Å", "Li2": "4 Pt at 2.59 Å, 4 Li at 2.59 Å and 4 Zn at 3.01 Å", "Li3": "4 Li (2 at 2.59 and 2 at 2.76 Å), 2 Zn at 2.59 Å, 2 Cd at 2.76 Å and 5 Pt (1 at 2.95 and 4 at 3.01 Å)", "Pt": "9 Li at 2.59 to 3.01 Å, 2 Zn at 2.59 Å and 2 Cd at 2.76 Å", "Cd": "8 Li (4 at 2.76 and 4 at 3.01 Å) and 4 Pt at 2.76 Å", "Zn": "4 Pt at 2.59 Å and 8 Li (4 at 2.59 and 4 at 3.01 Å)"}, "lowest_mixture_of_other_formulas": [{"formula": "Li2PtCd", "space_group": "I-4m2", "share_of_atoms": 0.5, "formation_energy_eV_per_atom": -0.485, "structure_is_from": "Alexandria"}, {"formula": "Li2PtZn", "space_group": "F-43m", "share_of_atoms": 0.5, "formation_energy_eV_per_atom": -0.567, "structure_is_from": "OQMD"}], "energy_above_that_mixture_meV_per_atom": -2}, "notes_on_the_results": {"notes": ["DFT reaches this structure both by itself and after a learned potential has taken the relaxation's first steps. No distortion of lower symmetry was looked for, except any that an order of spins or orbitals brings, so the crystal may be unstable against one.", "The formation energy is relative to bcc Li, fcc Pt, hcp Cd and hcp Zn.", "No lower state came from starting with parallel or opposed spins."]}, "run_times": {"relaxation_and_ground_state": ["The learned potential PET-MAD, first guess at the structure, which DFT may not use (8 atoms): 10 s on 4 vCPUs (AMD EPYC).", "Our DFT code, r²SCAN single point, 11 runs: from 10 s (8 atoms, 294 k-points, light settings) to 21 s (16 atoms, 144 k-points, spin-polarised, light settings) on 4 vCPUs (Intel Xeon), summing to 3.0 min.", "Our DFT code, r²SCAN single point, 2 runs (16 atoms, spin-polarised, light settings): 11 s (147 k-points) and 18 s (144 k-points) on 16 vCPUs (Intel Xeon).", "Our DFT code, r²SCAN relaxation, 4 runs (8 atoms): from 11 s (128 k-points, 2 steps) to 28 s (384 k-points, 6 steps) on 4 vCPUs (Intel Xeon), summing to 88 s.", "Our DFT code, r²SCAN relaxation (8 atoms, 720 k-points, 6 steps): 16 s on 16 vCPUs (Intel Xeon).", "Our DFT code, r²SCAN single point with band energies (8 atoms, 384 k-points, bands at 186 k-points): 30 s on 4 vCPUs (Intel Xeon).", "Our DFT code, r²SCAN single point with density of states (8 atoms, 245 k-points, 1,960-point k-mesh for the density of states): 22 s on 4 vCPUs (Intel Xeon).", "Our DFT code, r²SCAN+SOC single point with density of states (8 atoms, 245 k-points, 1,960-point k-mesh for the density of states): 21 s on 16 vCPUs (Intel Xeon).", "Together these used 39 vCPU-minutes."]}}